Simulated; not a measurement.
{"formula": "RbNiInBr6", "space_group": "P312", "property": "refractive index and optical absorption", "method": {"name": "r²SCAN+U+rVV10 by independent particles, moved to HSE06's gap, without excitons, local fields, phonons or spin–orbit coupling", "program": "dft", "known_error": "We have no test on magnets, and in our tests on 54 other crystals with direct gaps over 1.2 eV, it missed the refractive index measured below the gap by 3% on average."}, "notes": ["In a magnet one shift for all transitions is crude, and those within an ion's own shell, which colour many such crystals, are missing.", "Spin–orbit coupling, which is left out, may change the gap and this spectrum.", "The onsets share the error of HSE06's gap. In our tests on 44 magnetic insulators of 3d metals, HSE06 missed the measured gap, mostly an edge of absorption, by 0.7 eV on average, and was usually too wide.", "Coordinates of k are in the reciprocal axes of the conventional cell.", "The remaining notes are on the crystal's structure and ground state.", "In our tests on five chlorides and bromides, the gap in r²SCAN with a U was up to 1.5 eV too narrow.", "r²SCAN+U+rVV10 can choose the wrong magnetic order, or give one to a crystal that really has none."], "caution": "The crystal's structure or ground state is in some doubt; see the notes after the results.", "values": {"refractive_index_at_long_wavelengths": 1.84, "electronic_permittivity": 3.4, "refractive_index_at_589_nm": 1.9, "refractive_index_at_589_nm_by_polarisation": {"across c": 1.91, "along c": 1.86}, "birefringence_at_long_wavelengths": 0.038, "birefringence_at_589_nm": 0.049, "abbe_number": 22, "onset_of_direct_absorption_at_1_per_μm_eV": 3.88, "onset_above_band_gap_eV": 0.06, "onset_of_direct_absorption_at_10_per_μm_eV": 3.94, "direct_absorption_at_589_nm_per_μm": 0, "efficiency_of_an_ideal_solar_cell_0.5_μm_thick_by_direct_absorption_percent": 0.1}, "structure": {"cell": {"a": 6.743, "c": 7.622}, "sites": [["Rb", "1a", 0, 0, 0], ["Ni", "1d", "1/3", "2/3", 0.5], ["In", "1f", "2/3", "1/3", 0.5], ["Br", "6l", 0.0132, 0.3707, 0.697]], "relaxed_in": "r²SCAN+U+rVV10 (U = 2.4 eV on Ni)", "starting_structure": "a calculated one from the Alexandria database"}, "ground_state": {"method": "r²SCAN+U+rVV10", "program": "dft", "energy_above_hull_meV_per_atom": 39, "magnetic_order": "ferromagnetic", "kind_of_order_is_decided_in_this_method": false}, "notes_on_the_results": {"notes": ["Every transition is moved up by 0.76 eV, which makes the least direct gap 3.88 eV, as in HSE06. The band gap in HSE06 is 3.82 eV, and without a phonon or the flip of a spin nothing is absorbed between the two.", "The transition across r²SCAN+U+rVV10's least direct gap, at a point near k = (0.57, −0.14, 0.07), is weak: its Kane energy 2|p|²/m is 0.05 eV, as a mean over polarisations (0.06 across c and 0.03 along c). The first transition at that point whose mean Kane energy is 1 eV or more lies 2.21 eV higher. But absorption is strong just above that gap, so the transition across the least direct gap doesn't describe the edge.", "Up to 11 eV, the mean ε₂, smoothed by 0.1 eV, has peaks of 1.8 at 4.7 eV, 2.0 at 6.1 eV and 4.8 at 8.0 eV.", "The remaining notes are on the crystal's structure and ground state.", "The magnetic order is undecided, since the lowest states are too close to rank with confidence."]}, "run_times": {"this_property": ["HSE06 single point with band energies (9 atoms, 3×3×3 k-mesh, bands at 7 k-points, spin-polarised): 47 s on 16 vCPUs (Intel Xeon).", "r²SCAN+U+rVV10 single point with independent-particle optics (9 atoms, 180 k-points, 99 bands, k·p interpolation between the k-points, spin-polarised): 53 s on 16 vCPUs (Intel Xeon).", "r²SCAN+U+rVV10 single point with independent-particle optics (9 atoms, 180 k-points, 1 k-point for the optics, 27 empty bands, spin-polarised): 50 s on 16 vCPUs (Intel Xeon).", "Together these used 40 vCPU-minutes."]}}